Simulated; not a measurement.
{"material": "amorphous Y₀.₆Ti₀.₄O₁.₇ on GaN", "family": "amorphous insulators on GaN and silicon carbide", "design": {"channel": "GaN", "host": "Y", "guest": "Ti", "share": 0.4, "nitrogen": 0}, "what": "one cell of amorphous Y₀.₆Ti₀.₄O₁.₇", "formula": "Ti15Y22O63", "method": "Quenched from the melt with the learned potential PET-MAD, which also gave the vibrations, and relaxed with its cell in r²SCAN (our DFT code). The gap with vibrations is from one snapshot, so its difference from the gap at rest is noisy. A gap is at Γ. It passes over one filled level for every 20 anions, and up to as many empty ones that are spread over fewer than ten atoms. The optical permittivity is from r²SCAN in VASP.", "check_against_measurements": {"summary": "Barriers for holes were compared with 18 photoemission values from three groups, mostly of simple oxides on GaN. A change of insulator within one group's values was 0.63 eV off, against 1.03 eV for predicting no change, but among the metal oxides alone it was hardly better than predicting no change. Barriers for electrons failed the same check (1.6 eV off, no better than no change), and oxynitrides, the interface's own dipole and the other properties are unchecked.", "properties": {"barrier for holes": {"bar": "missed, with an error in a change of 0.63 eV, where 0.5 was allowed and predicting no change gives 1.03", "least_change_taken_as_resolved": "0.65 eV"}}, "failed": {"barrier for electrons": "an error in a change of 1.63 eV, against a bar of 0.50 and 1.60 for predicting no change"}}, "known_limit": "Against 12 measured cases on GaN and SiC, ten of this method's conduction edges were within about 0.8 eV, as often high as low. MgO's was about 3 eV too low, and that of an oxide of Al and Ti 1.5 eV too high. So a change in the barrier for electrons between insulators was no better than predicting none.", "caveats": ["By our own rule, a cell is partly crystallised if its cations' strongest Bragg peak is over half a perfect crystal's. Glassy ones have 0.15 to 0.4 of it, and some lie between.", "The hybrid's gaps of these glasses can miss those of real films by about 2 eV either way. Silica's is 9.9 eV against a measured 8.9 (Afanas'ev and Stesmans, 2000), and MgO's barriers on GaN are 2.3 eV for holes and 0.1 for electrons, against a measured 1.2 and 2.8 (Supardan and colleagues, 2019)."], "quench_ps": 14.1, "partly_crystallised": false, "density_g_cm3": 4.319, "optical_permittivity_zz": 3.977, "gap_ev": {"r2scan": 3.715, "hse06": 4.844, "dielectric_dependent_pbe0": 5.625, "dielectric_dependent_pbe0_with_vibrations": 5.624}, "cations": {"Ti": {"anions_around": 5.133, "median_bond_angstrom": 1.898}, "Y": {"anions_around": 6.955, "median_bond_angstrom": 2.325}}, "largest_force_left_ev_angstrom": 0.06, "structure_from_learned_potential": {"lattice_angstrom": [[11.259, 0.0, 0.0], [0.0, 11.259, 0.0], [0.0, 0.0, 11.259]], "sites_fractional": [["O", 0.2947, 0.0496, 0.8537], ["Y", 0.8215, 0.0603, 0.0223], ["O", 0.4543, 0.9164, 0.2747], ["O", 0.9991, 0.1089, 0.1288], ["Y", 0.7146, 0.606, 0.3594], ["Y", 0.1908, 0.7528, 0.7312], ["O", 0.9782, 0.0864, 0.901], ["Y", 0.4616, 0.3961, 0.3329], ["O", 0.8231, 0.6402, 0.7602], ["O", 0.7528, 0.2032, 0.5821], ["Ti", 0.2763, 0.903, 0.2928], ["O", 0.0947, 0.555, 0.7508], ["O", 0.3178, 0.4602, 0.1981], ["O", 0.6676, 0.7839, 0.281], ["O", 0.3165, 0.5927, 0.7462], ["Ti", 0.966, 0.5575, 0.1068], ["Ti", 0.6811, 0.2156, 0.2101], ["Y", 0.2723, 0.6557, 0.1115], ["O", 0.3876, 0.8174, 0.7713], ["Y", 0.0461, 0.96, 0.5266], ["O", 0.8979, 0.4247, 0.0292], ["O", 0.7423, 0.4033, 0.853], ["Y", 0.881, 0.2061, 0.7395], ["Ti", 0.6347, 0.2858, 0.8593], ["O", 0.9839, 0.8123, 0.6796], ["O", 0.8387, 0.5666, 0.2103], ["O", 0.053, 0.3529, 0.2093], ["O", 0.9538, 0.041, 0.6793], ["O", 0.8445, 0.8843, 0.9151], ["Y", 0.7041, 0.5017, 0.6685], ["Y", 0.3573, 0.3472, 0.0275], ["O", 0.7242, 0.1494, 0.8516], ["Ti", 0.2219, 0.535, 0.8728], ["O", 0.9494, 0.5973, 0.5213], ["O", 0.0966, 0.6117, 0.2015], ["O", 0.9678, 0.3223, 0.4566], ["O", 0.2339, 0.8988, 0.1412], ["O", 0.0342, 0.3058, 0.8168], ["O", 0.1472, 0.5113, 0.411], ["Y", 0.068, 0.6902, 0.3825], ["Y", 0.5564, 0.7885, 0.6506], ["Ti", 0.272, 0.2021, 0.4934], ["Ti", 0.5088, 0.7547, 0.2473], ["O", 0.67, 0.6257, 0.979], ["O", 0.7237, 0.0471, 0.1905], ["O", 0.3061, 0.371, 0.8372], ["Y", 0.0042, 0.1812, 0.3199], ["O", 0.528, 0.5984, 0.3055], ["Y", 0.0652, 0.4423, 0.58], ["Y", 0.4787, 0.6766, 0.8962], ["O", 0.7912, 0.2382, 0.332], ["O", 0.2131, 0.2119, 0.0025], ["O", 0.5168, 0.9787, 0.6674], ["O", 0.2529, 0.3009, 0.3529], ["O", 0.4549, 0.2253, 0.4464], ["O", 0.4526, 0.7589, 0.4931], ["O", 0.3101, 0.0573, 0.3633], ["Y", 0.9402, 0.4924, 0.8447], ["Ti", 0.8086, 0.3143, 0.4798], ["O", 0.9217, 0.6504, 0.9848], ["O", 0.7143, 0.6908, 0.5551], ["O", 0.2187, 0.9305, 0.6411], ["Ti", 0.3442, 0.6553, 0.456], ["O", 0.9197, 0.0353, 0.3989], ["O", 0.7545, 0.2454, 0.0721], ["Y", 0.5598, 0.1468, 0.594], ["O", 0.3161, 0.7255, 0.3009], ["Ti", 0.473, 0.0762, 0.3327], ["Y", 0.0333, 0.28, 0.0252], ["O", 0.1371, 0.8737, 0.3691], ["O", 0.6021, 0.0397, 0.4274], ["O", 0.7021, 0.4414, 0.4766], ["O", 0.5594, 0.3161, 0.7151], ["O", 0.2303, 0.3292, 0.6025], ["Y", 0.4023, 0.4429, 0.6747], ["O", 0.8991, 0.8068, 0.4503], ["O", 0.6394, 0.7947, 0.8298], ["Ti", 0.9673, 0.9367, 0.8113], ["O", 0.1045, 0.8891, 0.8693], ["Y", 0.7077, 0.4533, 0.0665], ["O", 0.2078, 0.6958, 0.5326], ["O", 0.117, 0.4743, 0.993], ["O", 0.5442, 0.5865, 0.7253], ["O", 0.3997, 0.5021, 0.4882], ["O", 0.2153, 0.6889, 0.9283], ["Y", 0.7594, 0.9494, 0.3531], ["Ti", 0.1769, 0.4244, 0.2812], ["Y", 0.161, 0.0176, 0.0063], ["Ti", 0.8769, 0.7198, 0.5884], ["O", 0.1285, 0.1357, 0.4839], ["Ti", 0.3517, 0.9761, 0.7204], ["O", 0.5088, 0.1809, 0.2154], ["O", 0.3464, 0.1374, 0.6366], ["O", 0.4608, 0.7359, 0.0966], ["O", 0.8789, 0.3976, 0.6567], ["O", 0.5444, 0.3335, 0.9823], ["Ti", 0.7673, 0.7263, 0.8948], ["O", 0.3688, 0.5347, 0.9825], ["Y", 0.2121, 0.2179, 0.7803], ["O", 0.6274, 0.3812, 0.2281]]}, "structure_after_r2scan": {"lattice_angstrom": [[11.112, 0.056, -0.222], [0.056, 11.216, -0.183], [-0.222, -0.183, 11.365]], "sites_fractional": [["O", 0.2997, 0.055, 0.8552], ["Y", 0.8239, 0.0578, 0.0197], ["O", 0.452, 0.9197, 0.2778], ["O", 0.0084, 0.1082, 0.1255], ["Y", 0.7269, 0.6105, 0.3622], ["Y", 0.193, 0.7518, 0.7357], ["O", 0.977, 0.09, 0.8986], ["Y", 0.4893, 0.4029, 0.3423], ["O", 0.8202, 0.6394, 0.7591], ["O", 0.7523, 0.2007, 0.5775], ["Ti", 0.2731, 0.9001, 0.2974], ["O", 0.0984, 0.5519, 0.7494], ["O", 0.3265, 0.4383, 0.2104], ["O", 0.671, 0.7865, 0.2897], ["O", 0.3222, 0.593, 0.7563], ["Ti", 0.9696, 0.5653, 0.104], ["Ti", 0.6834, 0.2162, 0.203], ["Y", 0.273, 0.6548, 0.1133], ["O", 0.3892, 0.8202, 0.7749], ["Y", 0.0435, 0.9549, 0.5284], ["O", 0.901, 0.4321, 0.0211], ["O", 0.75, 0.3959, 0.8417], ["Y", 0.8781, 0.2051, 0.7381], ["Ti", 0.6347, 0.2862, 0.8483], ["O", 0.9853, 0.8071, 0.6811], ["O", 0.8492, 0.5759, 0.2122], ["O", 0.0471, 0.3611, 0.2026], ["O", 0.943, 0.0344, 0.6773], ["O", 0.8474, 0.8852, 0.9077], ["Y", 0.6988, 0.499, 0.6634], ["Y", 0.3684, 0.3422, 0.0339], ["O", 0.7193, 0.1473, 0.8419], ["Ti", 0.2281, 0.5316, 0.8764], ["O", 0.9345, 0.5937, 0.5063], ["O", 0.0989, 0.6265, 0.1977], ["O", 0.9647, 0.3238, 0.4472], ["O", 0.2287, 0.8982, 0.1459], ["O", 0.0326, 0.306, 0.8185], ["O", 0.1462, 0.5127, 0.4034], ["Y", 0.0554, 0.688, 0.3761], ["Y", 0.5576, 0.7857, 0.6591], ["Ti", 0.2668, 0.1982, 0.5003], ["Ti", 0.5095, 0.7559, 0.2537], ["O", 0.6718, 0.6198, 0.9736], ["O", 0.7199, 0.0457, 0.1787], ["O", 0.3093, 0.3717, 0.8392], ["Y", 0.0185, 0.1809, 0.3193], ["O", 0.5363, 0.6, 0.3109], ["Y", 0.0636, 0.448, 0.5704], ["Y", 0.4744, 0.6777, 0.8995], ["O", 0.7804, 0.2266, 0.3352], ["O", 0.2144, 0.2171, 0.0026], ["O", 0.5187, 0.9775, 0.6687], ["O", 0.2105, 0.2758, 0.355], ["O", 0.4453, 0.2294, 0.4471], ["O", 0.4381, 0.7628, 0.5079], ["O", 0.3037, 0.0564, 0.3684], ["Y", 0.9445, 0.4944, 0.8419], ["Ti", 0.8068, 0.3126, 0.4811], ["O", 0.9204, 0.6588, 0.9853], ["O", 0.7097, 0.6888, 0.5565], ["O", 0.2166, 0.93, 0.6459], ["Ti", 0.3352, 0.6563, 0.4587], ["O", 0.9303, 0.0323, 0.3857], ["O", 0.7706, 0.2449, 0.0742], ["Y", 0.5574, 0.1432, 0.593], ["O", 0.3231, 0.7253, 0.3026], ["Ti", 0.4665, 0.0846, 0.3316], ["Y", 0.0291, 0.2787, 0.0235], ["O", 0.1365, 0.8661, 0.3727], ["O", 0.5985, 0.0458, 0.4245], ["O", 0.6895, 0.436, 0.4682], ["O", 0.5586, 0.3202, 0.7043], ["O", 0.2287, 0.334, 0.6027], ["Y", 0.3974, 0.4426, 0.6717], ["O", 0.8917, 0.8093, 0.4555], ["O", 0.6336, 0.7971, 0.8423], ["Ti", 0.9666, 0.9367, 0.8096], ["O", 0.1088, 0.8921, 0.8694], ["Y", 0.7126, 0.4513, 0.0618], ["O", 0.1967, 0.6906, 0.5361], ["O", 0.1182, 0.4875, 0.9918], ["O", 0.5446, 0.588, 0.7256], ["O", 0.3992, 0.5053, 0.4886], ["O", 0.2313, 0.6928, 0.9307], ["Y", 0.7588, 0.9604, 0.3471], ["Ti", 0.1795, 0.4126, 0.2825], ["Y", 0.167, 0.0201, 0.0083], ["Ti", 0.8738, 0.7188, 0.5876], ["O", 0.1243, 0.1306, 0.5072], ["Ti", 0.3543, 0.9767, 0.7233], ["O", 0.5063, 0.19, 0.218], ["O", 0.3482, 0.1391, 0.6406], ["O", 0.4648, 0.7339, 0.1029], ["O", 0.8788, 0.3965, 0.6453], ["O", 0.554, 0.3303, 0.977], ["Ti", 0.7673, 0.723, 0.896], ["O", 0.3735, 0.5295, 0.9934], ["Y", 0.2113, 0.2191, 0.781], ["O", 0.6369, 0.3854, 0.2196]]}, "run_times": ["r²SCAN and HSE06 on the channel's crystal in our DFT code (4 atoms): 11 s on 16 vCPUs (Intel Xeon).", "melt, quench and vibrations of the glass with PET-MAD, 6 runs (100 atoms): 2,021 to 2,573 s each on 4 vCPUs (AMD EPYC).", "r²SCAN relaxation of the glass in our DFT code, 6 runs (100 atoms): 117 to 569 s each on 16 vCPUs (AMD EPYC, Intel Xeon).", "levels of the glass in our DFT code, once with HSE06 and twice with dielectric-dependent PBE0, 6 runs (100 atoms): 233 to 410 s each on 16 vCPUs (AMD EPYC, Intel Xeon).", "melt and quench of the insulator on the channel with PET-MAD, 10 runs (285 atoms): 504 to 1,901 s each on 16 vCPUs (AMD EPYC, Intel Xeon).", "r²SCAN relaxation of the stack in our DFT code, 10 runs (375 atoms): 374 to 1,716 s each on 16 vCPUs (Intel Xeon)."]}